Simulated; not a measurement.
{"formula": "CdAlSbSe", "space_group": "R3m", "property": "surface energy and band edges", "of": {"face": "(0 1 -1 8)", "terminations": ["AlSb, with Cd at 0.09 Å beneath it as cut", "Se, with Cd at 0.09 Å beneath it as cut"]}, "method": {"name": "r²SCAN+rVV10 on a slab", "program": "dft"}, "notes": ["The cut breaks 1.9 Al–Sb (2.65 Å), 1.9 Al–Se (2.42 Å), 1.9 Cd–Sb (2.77 Å) and 1.9 Cd–Se (2.69 Å) bonds per nm², for the two new faces together.", "The slab's two sides differ, so its energy and stress are their means, and any pair of numbers is in the order of the terminations.", "The slab is bare and stoichiometric. A learned potential (PET-OMat) chose its cut.", "The values leave out spin–orbit coupling.", "The remaining notes are on the crystal's structure and ground state.", "Without spin–orbit coupling, a narrow gap in r²SCAN+rVV10 of a compound of Sb, Te, Hg or Tl can be too wide as well as too narrow.", "With spin–orbit coupling a gap in r²SCAN+rVV10 is usually too narrow, so it needn't be nearer the real one than the gap without."], "caution": "Some of these results are doubtful; see the notes after them.", "structure": {"cell": {"a": 4.331, "c": 21.153}, "sites": [["Cd", "3a", 0, 0, 0], ["Al", "3a", 0, 0, 0.4951], ["Sb", "3a", 0, 0, 0.8693], ["Se", "3a", 0, 0, 0.3805]], "relaxed_in": "r²SCAN+rVV10", "starting_structure": "a calculated one, made by putting other elements into a structure from the Materials Project or the Crystallography Open Database and relaxing it with the learned potential PET-OMat", "slab": {"atoms": 40, "thickness_A": 21.6, "surface_cell": {"a": 4.33, "b": 12.24, "gamma": 90.0}}}, "values": {"mean_surface_energy_J_per_m2": null, "ionisation_energy_eV": null, "electron_affinity_eV": null}, "ground_state": {"method": "r²SCAN+rVV10", "program": "dft", "energy_above_hull_meV_per_atom": 0, "magnetic_order": "none"}, "notes_on_the_results": {"notes": ["As cut, the slab has an electric field inside, from a polar cut or from charge that passes between its sides, and it wasn't relaxed. Another termination of this face needn't have one. Such a field tilts a slab's levels, and makes its energy depend on its thickness. So its figures are unreliable, and none is given as a value."], "on_the_method": {"known_error": "None applies, since it gives no value."}}, "run_times": {"this_property": ["The learned potential PET-OMat, first guess at the structure, which DFT may not use (4 atoms): 16 s on 4 vCPUs (AMD EPYC).", "The learned potential PET-OMat, screening and relaxations of candidate slabs, 4 runs (at most 128 atoms): from 40 s (1 face) to 3.2 min (12 faces) on 16 vCPUs, summing to 5.9 min.", "r²SCAN+rVV10 relaxation in a fixed cell, 4 runs (cell with vacuum): from 22 s (16 atoms, 18 k-points, 5 steps) to 54 s (24 atoms, 18 k-points, 6 steps) on 16 vCPUs (AMD EPYC), summing to 2.6 min.", "r²SCAN+rVV10 single point, 12 runs (cell with vacuum): from 18 s (16 atoms, 28 k-points) to 2.0 min (24 atoms, 104 k-points) on 16 vCPUs (AMD EPYC), summing to 10 min.", "r²SCAN+rVV10 single point, 7 runs: from 14 s (4 atoms, 252 k-points) to 3.5 min (4 atoms, 1,872 k-points) on 4 vCPUs, summing to 9.4 min.", "r²SCAN+rVV10 single point with band energies, 2 runs (cell with vacuum): 77 s (40 atoms, 16 k-points, bands at 20 k-points) and 1.9 min (24 atoms, 28 k-points, bands at 35 k-points) on 16 vCPUs (AMD EPYC).", "r²SCAN+rVV10 single point with band energies (4 atoms, 196 k-points, bands at 1 k-point): 16 s on 4 vCPUs (Intel Xeon).", "HSE06 single point with band energies (4 atoms, 196 k-points, bands at 1 k-point): 25 s on 16 vCPUs (AMD EPYC).", "HSE06 single point, 2 runs (cell with vacuum): 6.4 min (16 atoms, 16 k-points) and 9.4 min (28 atoms, 9 k-points) on 16 vCPUs (AMD EPYC).", "Together these used 11 vCPU-hours.", "These runs were for 5 cuts of its faces together."]}}